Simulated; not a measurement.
{"formula": "Sn6As2TeSe3", "space_group": "C2/m", "property": "electric field gradients and quadrupole couplings", "method": {"name": "r²SCAN+rVV10", "program": "dft", "known_error": "In our tests on 74 crystals, 83 quadrupole couplings of various elements lay typically 10% from the measured ones, and within 25% four times in five, though small ones can be far off."}, "notes": ["Spin–orbit coupling is left out, which can move the gradients at and beside Sn and Te. In our tests it moved some heavy elements' by next to nothing, and Bi's in Bi₂Se₃ by over half."], "caution": "Some of these results are doubtful; see the notes after them.", "values": {"sites": null}, "structure": {"cell": {"a": 18.421, "b": 4.167, "c": 8.449, "beta": 103.26}, "sites": [["Sn", "4i", 0.1738, 0, 0.0972], ["Sn", "4i", 0.1737, 0, 0.5746], ["Sn", "4i", 0.4948, 0, 0.7337], ["As", "4i", 0.3334, 0, 0.6654], ["Te", "2a", 0, 0, 0], ["Se", "2c", 0, 0, 0.5], ["Se", "4i", 0.334, 0, 0.1652]], "relaxed_in": "r²SCAN+rVV10", "starting_structure": "a calculated one from the Alexandria database"}, "ground_state": {"method": "r²SCAN+rVV10", "program": "dft", "energy_above_hull_meV_per_atom": 67, "magnetic_order": "none"}, "notes_on_the_results": {"notes": ["The gradients are for atoms at rest. Vzz is the tensor's principal value of largest size, in 10²¹ V/m², and η its asymmetry. C_Q is the size of eQVzz/h, for ⁷⁵As, which has spin 3/2 and Q = +311 mb (Stone, IAEA, INDC(NDS)-0833, 2021). A site's number counts its element's sites in the structure's order. None is given as a value, since a gradient at As didn't settle.", "The gradient at As didn't settle, since its Vzz of about +2.35 changes by 1.06 on a coarser mesh of k-points.", "Vzz at other sites: Sn1 +1.82, Sn2 +2.36, Sn3 −1.35, Te +6.22, Se1 −6.91, Se2 +2.18 (with η = 0.85, so of unsure sign). Vzz at Sn3 and Se2 is unsure, since it changes much with the k-points.", "At another element's site that isn't called unsure, a coarser mesh of k-points may change the gradient by up to a quarter, or by 0.04 × 10²¹ V/m² where it is small."]}, "run_times": {"this_property": ["r²SCAN+rVV10 single point with electric field gradients, 2 runs (12 atoms): 12 s (288 k-points) and 25 s (600 k-points) on 16 vCPUs (AMD EPYC)."]}}